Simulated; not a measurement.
{"formula": "VFePt", "space_group": "Cmcm", "property": "electric field gradients and quadrupole couplings", "method": {"name": "r²SCAN", "program": "dft", "known_error": "These runs use the DFT code's usual PAW data, as the ground state did."}, "notes": ["The gradients are for atoms at rest. Vzz is the tensor's principal value of largest size. A coupling is the size of eQVzz/h, for the isotope's tabulated quadrupole moment Q (Stone, IAEA, INDC(NDS)-0833, 2021).", "Spin–orbit coupling is left out, which can move the gradients at and beside Pt. In our tests it moved some heavy elements' by next to nothing, and Bi's in Bi₂Se₃ by over half.", "We haven't compared a gradient at Pt with measurement, so the known error doesn't cover it.", "The gradients are those of the magnetic state, whose order, uneven filling of the orbitals or slight distortion can give a site a gradient or an asymmetry that the structure's symmetry forbids. Where it makes a site's atoms differ, the largest is given. An NQR line leaves out the hyperfine field of that order, which would split it.", "The remaining notes are on the crystal's structure and ground state.", "r²SCAN puts the magnetic metals Cr, Fe and Co too low in energy beside many of their compounds, so one that has been made can seem unstable, most of all where that element is among its competing phases.", "r²SCAN can give a metal moments that are too large, or that the real one lacks, and can choose the wrong order.", "r²SCAN's large moments on V made several metals' volumes over 5% too large in our tests."], "caution": "Some of these results are doubtful; see the notes after them.", "values": {"sites": {"V": {"Vzz_1e21_V_per_m2": 1.97, "asymmetry": 0.98, "isotope": "51V", "quadrupole_coupling_size_MHz": 2.48, "highest_NQR_line_MHz": 0.477}, "Fe": {"Vzz_1e21_V_per_m2": 0.95, "asymmetry": 0.61}, "Pt": {"Vzz_1e21_V_per_m2": 5.44, "asymmetry": 0.12, "Vzz_axis": "along a"}}}, "structure": {"cell": {"a": 3.822, "b": 10.974, "c": 3.95}, "sites": [["V", "4c", 0, 0.0958, 0.25], ["Fe", "4c", 0, 0.7505, 0.25], ["Pt", "4c", 0, 0.4129, 0.25]], "relaxed_in": "r²SCAN", "starting_structure": "a calculated one from the Alexandria database"}, "ground_state": {"method": "r²SCAN", "program": "dft", "energy_above_hull_meV_per_atom": 83, "magnetic_order": "antiferromagnetic"}, "notes_on_the_results": {"notes": ["By Löwdin's projections in the DFT code, Pt's d orbitals hold 9.00 electrons, and dxy + dx²−y² − (dxz + dyz)/2 − dz² is +0.01, with z along the axis of Vzz. These counts move charge from anions to cations, so they compare only between sites with like neighbours, and to about 0.03 electron. A positive imbalance makes Vzz more positive, but uneven p orbitals, which aren't counted, often outweigh it.", "The gradient at Pt is what is left of large parts that cancel.", "At V and Fe, a coarser mesh of k-points may change the gradient by up to a quarter, or by 0.04 × 10²¹ V/m² where it is small.", "Where the asymmetry is near 1, Vzz's sign and axis say little."]}, "run_times": {"this_property": ["r²SCAN single point with electric field gradients (12 atoms, 1,120 k-points, spin-polarised): 38 s on 16 vCPUs (Intel Xeon).", "r²SCAN single point with electric field gradients on a coarser k-mesh as a check (12 atoms, 540 k-points, spin-polarised): 2.8 min on 4 vCPUs (Intel Xeon).", "r²SCAN single point (12 atoms, 640 k-points, spin-polarised): 74 s on 16 vCPUs (AMD EPYC).", "Together these used 41 vCPU-minutes."]}}